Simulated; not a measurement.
{"material": "amorphous SiO₂/largely crystalline HfO₂ with an oxide layer of 75% Dy and 25% Al", "family": "dipole layers between amorphous silica and largely crystalline hafnia", "design": {"dopant": "Dy", "codopant": "Al", "share": 25}, "added_cations_1e14_per_cm2": {"Al": 1.81, "Dy": 5.44}, "method": "Learned potentials made this structure. NEP89 quenched the two films, and PET-MAD relaxed them, and then, with every mass set to 25 u, melted the middle of the stack at 5000 K, held it at 3200 K for 4.5 ps, cooled it to 1400 K in 9 ps and then to 100 K, and relaxed it. r²SCAN in our DFT code at 500 eV (PAW, Γ point, dipole correction) then relaxed it for up to 12 steps, towards 0.12 eV/Å. Atoms tagged 0 stayed where the potentials put them, and those tagged 2 moved as one body. The undoped stacks' and crystalline oxides' values were calculated beforehand in our DFT code, with the same PAW files. A threshold shift is the vacuum step of a blank, which is the same stack with a layer of HfO₂, less this stack's. The learned potential is poor for open 4f shells, so it melted Y in place of Dy, and only the DFT relaxation tells the two apart. There Dy is trivalent, with its 4f electrons held in the core, so their levels are left out of the gap.", "check_against_measurements": "This method missed its check: for six elements, differences between mean shifts were 0.32 V off, where 0.25 was allowed and predicting no change gives 0.44. That supports a large change's direction, and not its size. The other quantities are unchecked. Measured with Al alone, in other stacks: +40 mV for each 10¹⁴/cm² (Suarez-Segovia et al., IEEE Electron Device Letters), and +0.12 V for 0.56 nm of its oxide (Zheng et al., IEEE Transactions on Electron Devices, 2022). Measured with Dy alone, in other stacks: about −0.25 V from a 1 nm cap, of which an unknown share reached the interface (Van Elshocht et al., Journal of Vacuum Science and Technology B 27, 209, 2009).", "limits": "There is no silicon channel, gate metal or fixed charge, and the layer was put at the interface by hand. The potentials have no explicit long-range electrostatics. PET-MAD's energies favour large dipoles more than r²SCAN's do, so it probably exaggerates differences between layers. The slab's free faces can set its gap. The melt's height is fixed by an assumed volume for each oxide, which the added thickness mostly repeats.", "note": "This is one small glass. Its step scatters from glass to glass by 0.6 to 1.2 V, depending on the layer, so only the mean of many is a prediction. A state's shares are as our DFT code divides it among the atoms, and another division would give other shares.", "caution": "Some of these results are doubtful; see the notes after them.", "zero_of_the_shifts": "The blank only adds HfO₂ to HfO₂, which should shift nothing, yet its vacuum step lies 0.26 ± 0.05 V from that of the stack with no layer, for an unknown cause. So the zero of these shifts is unsure by about that much, and those from the blank were mostly more negative than the measured ones.", "threshold_shift_of_all_cells_V": {"mean": -0.287, "standard_error": 0.082, "cells": 128, "mean_from_the_stack_with_no_layer": -0.023}, "r2SCAN": {"vacuum_step_hafnia_less_silica_eV": -1.404, "slab_gap_eV": 3.76, "highest_filled_state_shares": {"O": 0.94, "Si": 0.0, "Hf": 0.04, "Dy": 0.01, "Al": 0.01}, "lowest_empty_state_shares": {"O": 0.4, "Si": 0.0, "Hf": 0.59, "Dy": 0.01, "Al": 0.0}, "threshold_shift_V": 0.397, "largest_force_left_eV_per_angstrom": 0.046, "dopants": {"Al": {"effective_coordination_number": 3.95, "oxygen_bond_angstrom": 1.775, "share_of_its_oxygens_on_Si": 0.0, "share_of_its_oxygens_on_Hf": 0.71}, "Dy": {"effective_coordination_number": 5.23, "oxygen_bond_angstrom": 2.244, "share_of_its_oxygens_on_Si": 0.2, "share_of_its_oxygens_on_Hf": 0.72}}, "Si_O_Si_bridges": 45, "oxygens_on_one_Si": 6, "O_O_bonds": 0}, "structure_from_the_learned_potentials": {"cell_angstrom": [10.5, 10.5, 29.0], "elements": "O Si O Si O O O O O O Si O Si O O O O Si O Si O O O Si O O Si O O O O Si Si Si O O Si O Si O O O O O O O Si Si Si O Si O Si Si O Si O O O O Si O Si Si O O O O O O Si O O Hf O O Hf Hf Hf Hf O Hf O O Hf O Hf Hf Hf Hf O Hf O O O Hf O O Hf Hf O O O O O O O O O O O Hf Hf O O O O O Hf O Hf Hf O Hf Hf O O O Hf O O O O O O O Hf O O O O O O O O O O Dy Al O O Dy O O O Dy O Al Dy O Dy Dy O O", "tags": "01110011101001001010010001100110000011100011000111010000011110111111101121121222211212222111122112211222212212121121222121121112222112111112121111111111111111111111", "positions_angstrom": [[3.092, 1.121, 7.632], [0.157, 8.186, 11.736], [5.368, 5.779, 9.85], [5.608, 8.984, 10.761], [2.183, 6.984, 5.84], [3.866, 6.94, 7.881], [9.977, 2.438, 10.193], [10.307, 7.124, 10.559], [1.859, 2.411, 9.318], [9.058, 6.115, 8.55], [2.692, 9.683, 10.89], [5.565, 9.463, 7.473], [1.804, 0.98, 8.597], [0.455, 4.72, 9.5], [3.583, 2.873, 5.818], [0.832, 9.074, 6.479], [8.141, 1.008, 12.466], [8.568, 6.41, 7.039], [1.864, 10.259, 9.614], [7.041, 9.083, 8.035], [3.903, 4.361, 8.114], [6.845, 5.492, 12.305], [1.005, 6.893, 8.152], [4.42, 4.039, 6.6], [9.868, 6.897, 6.15], [5.623, 7.634, 11.692], [6.788, 1.242, 11.649], [9.535, 0.22, 5.471], [8.294, 2.97, 8.1], [10.324, 0.533, 13.637], [4.08, 9.068, 10.244], [8.001, 0.454, 6.004], [0.483, 0.132, 6.206], [3.167, 1.306, 6.026], [6.786, 10.088, 5.266], [8.024, 4.979, 6.416], [2.71, 5.073, 11.668], [2.935, 8.017, 15.534], [8.24, 4.566, 12.386], [7.524, 7.674, 7.281], [7.779, 2.079, 5.825], [0.487, 0.898, 7.652], [6.784, 8.881, 9.625], [1.917, 5.768, 12.905], [7.997, 10.326, 7.533], [5.934, 3.531, 6.807], [3.774, 6.914, 6.236], [8.423, 2.758, 9.758], [0.864, 3.318, 10.16], [1.711, 8.542, 11.497], [7.532, 3.424, 6.749], [3.529, 9.427, 17.643], [3.947, 5.738, 8.988], [5.308, 9.598, 5.876], [4.627, 8.132, 5.525], [0.841, 7.464, 6.628], [4.285, 0.281, 5.459], [7.282, 1.643, 10.134], [5.823, 2.269, 12.456], [9.579, 9.382, 11.783], [9.023, 10.276, 13.064], [4.343, 5.45, 5.772], [0.002, 6.236, 9.24], [5.558, 6.034, 11.449], [8.097, 3.912, 10.898], [0.016, 7.462, 13.195], [1.826, 3.722, 11.439], [2.838, 5.806, 10.197], [8.157, 9.466, 14.129], [1.712, 0.873, 5.394], [0.351, 5.902, 13.44], [8.02, 3.971, 13.91], [3.756, 3.062, 21.728], [6.469, 10.268, 19.266], [4.6, 10.45, 15.478], [8.956, 8.309, 23.682], [1.467, 8.891, 16.79], [10.253, 3.058, 23.31], [2.342, 8.31, 22.21], [5.005, 3.058, 23.312], [6.477, 10.058, 21.92], [6.822, 2.999, 18.525], [10.23, 8.651, 16.139], [9.005, 6.557, 21.724], [9.562, 9.861, 19.547], [8.956, 1.311, 23.682], [10.253, 6.557, 23.31], [10.254, 10.057, 23.311], [7.59, 1.308, 22.207], [0.998, 1.617, 14.707], [5.056, 8.706, 19.671], [3.304, 3.045, 19.504], [8.24, 9.875, 18.037], [9.005, 10.057, 21.725], [3.707, 8.311, 23.686], [5.958, 6.055, 16.964], [1.296, 3.298, 18.824], [3.707, 4.815, 23.686], [2.341, 4.811, 22.211], [4.479, 6.79, 19.685], [6.251, 6.333, 18.982], [0.897, 4.808, 23.732], [3.707, 1.311, 23.685], [8.956, 4.81, 23.683], [1.228, 6.56, 21.921], [10.262, 5.281, 19.56], [9.007, 3.058, 21.724], [6.15, 8.307, 23.73], [10.155, 1.344, 19.348], [6.478, 3.058, 21.922], [7.738, 8.642, 20.132], [5.004, 10.057, 23.311], [1.144, 1.542, 17.846], [10.251, 7.966, 19.549], [6.149, 1.308, 23.733], [4.782, 5.547, 15.336], [1.227, 3.058, 21.923], [1.228, 10.06, 21.922], [7.591, 4.808, 22.207], [7.521, 1.32, 20.032], [2.34, 1.31, 22.211], [1.226, 6.582, 19.425], [7.818, 4.422, 20.055], [7.59, 8.309, 22.207], [3.315, 10.012, 19.533], [2.704, 5.084, 20.066], [6.781, 4.132, 16.706], [3.756, 10.059, 21.727], [5.004, 6.557, 23.31], [6.477, 6.558, 21.92], [3.756, 6.561, 21.726], [8.825, 3.292, 18.004], [4.005, 6.304, 17.797], [0.898, 8.308, 23.734], [6.183, 1.262, 17.604], [2.364, 1.283, 20.129], [9.767, 3.344, 19.736], [4.815, 0.82, 19.658], [1.426, 6.862, 17.514], [0.898, 1.308, 23.734], [0.363, 5.406, 14.972], [6.149, 4.807, 23.732], [5.067, 3.757, 18.995], [3.238, 1.937, 17.646], [5.907, 8.041, 16.386], [4.954, 2.444, 15.256], [5.931, 10.323, 11.647], [8.147, 8.676, 16.104], [4.679, 1.377, 16.603], [1.596, 0.358, 16.08], [2.577, 2.347, 13.955], [5.758, 3.971, 14.18], [3.024, 0.208, 12.036], [2.571, 8.065, 20.09], [4.312, 5.145, 12.179], [2.698, 5.93, 15.926], [0.223, 2.633, 16.246], [4.371, 8.878, 16.186], [9.019, 4.394, 16.105], [1.102, 9.997, 18.533], [8.402, 6.562, 19.366], [4.245, 1.034, 13.546], [8.122, 6.432, 16.926], [9.767, 5.118, 12.484]]}, "structure_after_r2SCAN": {"cell_angstrom": [10.5, 10.5, 29.0], "elements": "O Si O Si O O O O O O Si O Si O O O O Si O Si O O O Si O O Si O O O O Si Si Si O O Si O Si O O O O O O O Si Si Si O Si O Si Si O Si O O O O Si O Si Si O O O O O O Si O O Hf O O Hf Hf Hf Hf O Hf O O Hf O Hf Hf Hf Hf O Hf O O O Hf O O Hf Hf O O O O O O O O O O O Hf Hf O O O O O Hf O Hf Hf O Hf Hf O O O Hf O O O O O O O Hf O O O O O O O O O O Dy Al O O Dy O O O Dy O Al Dy O Dy Dy O O", "tags": "01110011101001001010010001100110000011100011000111010000011110111111101121121222211212222111122112211222212212121121222121121112222112111112121111111111111111111111", "positions_angstrom": [[3.092, 1.121, 7.632], [0.184, 8.153, 11.633], [5.38, 5.796, 9.821], [5.604, 8.963, 10.739], [2.183, 6.984, 5.84], [3.866, 6.94, 7.881], [9.985, 2.411, 10.185], [10.347, 7.022, 10.536], [1.891, 2.369, 9.375], [9.058, 6.115, 8.55], [2.68, 9.642, 10.812], [5.565, 9.463, 7.473], [1.804, 0.98, 8.597], [0.473, 4.652, 9.368], [3.583, 2.873, 5.818], [0.832, 9.074, 6.479], [8.169, 0.995, 12.317], [8.568, 6.41, 7.039], [1.857, 10.192, 9.526], [7.041, 9.083, 8.035], [3.903, 4.361, 8.114], [6.907, 5.494, 12.231], [1.005, 6.893, 8.152], [4.42, 4.039, 6.6], [9.868, 6.897, 6.15], [5.63, 7.627, 11.689], [6.8, 1.226, 11.539], [9.535, 0.22, 5.471], [8.294, 2.97, 8.1], [10.384, 0.508, 13.377], [4.087, 9.038, 10.206], [8.001, 0.454, 6.004], [0.483, 0.132, 6.206], [3.167, 1.306, 6.026], [6.786, 10.088, 5.266], [8.024, 4.979, 6.416], [2.744, 5.07, 11.638], [3.067, 7.977, 15.153], [8.301, 4.566, 12.261], [7.524, 7.674, 7.281], [7.779, 2.079, 5.825], [0.487, 0.898, 7.652], [6.793, 8.868, 9.621], [1.982, 5.8, 12.876], [7.997, 10.326, 7.533], [5.934, 3.531, 6.807], [3.774, 6.914, 6.236], [8.439, 2.725, 9.716], [0.862, 3.304, 10.138], [1.746, 8.467, 11.416], [7.532, 3.424, 6.749], [3.687, 9.405, 17.257], [3.947, 5.738, 8.988], [5.308, 9.598, 5.876], [4.627, 8.132, 5.525], [0.841, 7.464, 6.628], [4.285, 0.281, 5.459], [7.284, 1.614, 10.03], [5.874, 2.301, 12.315], [9.617, 9.352, 11.565], [9.074, 10.252, 12.842], [4.343, 5.45, 5.772], [0.016, 6.178, 9.199], [5.586, 6.026, 11.423], [8.105, 3.918, 10.789], [0.022, 7.46, 13.103], [1.787, 3.774, 11.412], [2.833, 5.811, 10.176], [8.211, 9.406, 13.869], [1.712, 0.873, 5.394], [0.381, 5.907, 13.322], [8.145, 3.898, 13.746], [3.874, 3.001, 21.348], [6.577, 10.193, 18.915], [4.744, 10.379, 15.114], [9.075, 8.247, 23.303], [1.6, 8.866, 16.393], [10.372, 2.996, 22.931], [2.46, 8.249, 21.83], [5.124, 2.997, 22.933], [6.595, 9.997, 21.541], [6.907, 2.891, 18.189], [10.358, 8.611, 15.781], [9.124, 6.496, 21.345], [9.692, 9.794, 19.189], [9.075, 1.249, 23.303], [10.372, 6.496, 22.931], [10.373, 9.996, 22.932], [7.709, 1.247, 21.827], [1.086, 1.629, 14.38], [5.162, 8.653, 19.292], [3.405, 2.98, 19.146], [8.377, 9.839, 17.688], [9.124, 9.996, 21.346], [3.826, 8.25, 23.306], [6.056, 6.008, 16.659], [1.404, 3.228, 18.468], [3.825, 4.753, 23.307], [2.459, 4.75, 21.831], [4.567, 6.739, 19.32], [6.348, 6.277, 18.666], [1.016, 4.747, 23.353], [3.825, 1.25, 23.306], [9.075, 4.748, 23.304], [1.347, 6.499, 21.542], [10.362, 5.212, 19.08], [9.126, 2.997, 21.345], [6.268, 8.246, 23.351], [10.275, 1.276, 19.009], [6.597, 2.996, 21.542], [7.856, 8.585, 19.754], [5.123, 9.996, 22.932], [1.242, 1.474, 17.497], [10.365, 7.898, 19.189], [6.268, 1.246, 23.354], [4.888, 5.53, 15.034], [1.346, 2.997, 21.544], [1.346, 9.999, 21.543], [7.71, 4.747, 21.828], [7.619, 1.28, 19.664], [2.459, 1.248, 21.832], [1.332, 6.526, 19.034], [7.928, 4.354, 19.677], [7.709, 8.247, 21.828], [3.432, 9.968, 19.151], [2.805, 5.032, 19.69], [6.865, 4.076, 16.348], [3.874, 9.998, 21.348], [5.123, 6.496, 22.931], [6.596, 6.496, 21.541], [3.875, 6.5, 21.347], [8.892, 3.145, 17.665], [4.098, 6.267, 17.443], [1.017, 8.247, 23.355], [6.286, 1.151, 17.266], [2.459, 1.219, 19.774], [9.873, 3.278, 19.366], [4.937, 0.768, 19.324], [1.568, 6.866, 17.148], [1.017, 1.246, 23.355], [0.401, 5.382, 14.832], [6.268, 4.746, 23.353], [5.153, 3.699, 18.595], [3.328, 1.787, 17.365], [6.029, 7.971, 16.064], [4.93, 2.398, 15.082], [5.896, 10.337, 11.587], [8.268, 8.601, 15.818], [4.745, 1.225, 16.332], [1.738, 0.341, 15.697], [2.644, 2.467, 13.693], [5.903, 3.881, 14.098], [2.927, 0.217, 11.933], [2.68, 8.017, 19.712], [4.348, 5.112, 12.116], [2.802, 5.898, 15.548], [0.309, 2.581, 15.931], [4.51, 8.808, 15.806], [9.122, 4.323, 15.844], [1.228, 9.931, 18.152], [8.51, 6.5, 18.993], [4.27, 1.08, 13.316], [8.23, 6.366, 16.641], [9.83, 5.114, 12.342]]}, "notes_on_the_results": {"known_limit": "Where our DFT code holds a lanthanide's 4f shell in the core, it uses pslibrary's PAW files with an added f projector. That projector was set by agreement with VASP, so a repeat in VASP isn't wholly independent. "}, "run_times": ["melt and quench of 2 cells with the learned potential PET-MAD, 64 runs (164 atoms): 2,226 to 5,604 s each on 4 vCPUs (AMD EPYC, Intel Xeon).", "r²SCAN relaxation in our DFT code, 128 runs (164 atoms): 126 to 999 s each on 16 vCPUs (AMD EPYC, Intel Xeon).", "HSE06 single point in our DFT code, 4 runs (164 atoms): 630 to 1,630 s each on 16 vCPUs (AMD EPYC, Intel Xeon)."]}